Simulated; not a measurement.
{"formula": "CuGaCl4", "space_group": "P-42c", "property": "phonon spectrum", "method": {"name": "harmonic phonons by finite displacements in r²SCAN", "program": "The DFT code for the forces and phonopy 4.13 for the dynamical matrices, with our own scripts for the force constants, their interpolation and the sums", "known_error": "In our tests of r²SCAN on insulators without moments, the highest optical frequency at Γ, without any longitudinal shift, was typically 1.3% from the measured one (91 crystals) and the entropy at 298 K 1.2% (62), with nine in ten within about 6 and 4%, but one soft polar mode was 30% too low. Those tests had phonopy's usual interpolation, and not this one, which hasn't been tested against measurement. It's least sure for the softest sound waves, which it can make too stiff or too soft, and so for the displacements, above all in layers, chains or molecules."}, "notes": ["The force constants are from frozen waves at 6 distinct wavevectors, on a superlattice that is at least 10 Å across.", "The LO–TO splitting is from Born charges and ε∞ found by perturbation theory with r²SCAN.", "The sums over the modes are given whether or not the crystal survives to each temperature, and leave out anharmonicity and thermal expansion.", "An instability between the calculated wavevectors could be missed, as could a weak one to a uniform strain.", "The Debye temperature is that of a Debye spectrum with the same mean frequency, and can lie far from the usual one, which rests on the sound waves.", "The remaining notes are on the crystal's structure and ground state.", "r²SCAN puts Cu's and Ag's filled d levels too high, so such a compound's gap is typically 1 to 2 eV too narrow, and can close."], "values": {"has_imaginary_modes": false, "highest_frequency_cm-1": 384, "optical_frequencies_at_gamma_cm-1": [51, 51, 58, 58, 62, 64, 64, 74, 74, 74, 76, 123, 126, 131, 131, 133, 139, 186, 186, 189, 199, 210, 210, 215, 217, 326, 332, 351, 357, 357, 360, 360, 384], "frequencies_at_zone_boundary_cm-1": {"Z": [27, 27, 38, 38, 48, 48, 60, 60, 63, 63, 75, 75, 76, 76, 124, 124, 132, 132, 140, 140, 186, 186, 197, 197, 210, 210, 216, 216, 328, 328, 357, 357, 359, 359, 383, 383], "X": [28, 41, 41, 48, 51, 55, 56, 63, 68, 69, 71, 72, 72, 75, 109, 120, 132, 135, 135, 140, 186, 187, 194, 198, 207, 208, 218, 223, 328, 328, 352, 355, 361, 369, 372, 375], "R": [32, 34, 39, 45, 49, 50, 63, 64, 69, 70, 71, 74, 74, 76, 107, 121, 132, 134, 136, 140, 185, 186, 191, 201, 207, 208, 218, 221, 328, 328, 353, 357, 359, 365, 369, 380], "A": [40, 40, 47, 47, 59, 59, 62, 62, 64, 64, 65, 65, 73, 73, 105, 105, 137, 137, 137, 137, 187, 187, 197, 197, 198, 198, 227, 227, 329, 329, 358, 358, 360, 360, 373, 373], "M": [41, 42, 42, 51, 53, 56, 56, 57, 59, 67, 69, 70, 70, 83, 105, 105, 136, 138, 138, 138, 186, 186, 196, 198, 198, 202, 225, 229, 329, 329, 357, 360, 360, 360, 372, 373]}, "dispersion_cm-1": {"(ζ, 0, 0)": {"ζ = 0": [0, 0, 0, 51, 51, 58, 61, 62, 64, 64, 74, 74, 74, 76, 123, 126, 131, 133, 135, 139, 186, 189, 190, 199, 210, 215, 216, 217, 326, 332, 351, 357, 359, 360, 379, 384], "ζ = 1/4*": [19, 28, 36, 49, 52, 55, 58, 61, 66, 68, 71, 72, 75, 75, 116, 123, 130, 135, 137, 139, 186, 189, 193, 195, 209, 212, 215, 221, 326, 331, 352, 357, 360, 364, 377, 378], "ζ = 1/2": [28, 41, 41, 48, 51, 55, 56, 63, 68, 69, 71, 72, 72, 75, 109, 120, 132, 135, 135, 140, 186, 187, 194, 198, 207, 208, 218, 223, 328, 328, 352, 355, 361, 369, 372, 375]}, "(ζ, ζ, 0)": {"ζ = 0": [0, 0, 0, 51, 51, 58, 61, 62, 64, 64, 74, 74, 74, 76, 123, 126, 131, 133, 135, 139, 186, 189, 190, 199, 210, 215, 216, 217, 326, 332, 351, 357, 359, 360, 379, 384], "ζ = 1/4*": [31, 39, 43, 48, 54, 56, 61, 61, 64, 65, 67, 72, 74, 77, 113, 114, 135, 135, 138, 140, 189, 190, 191, 192, 206, 208, 222, 223, 326, 331, 353, 359, 361, 362, 374, 375], "ζ = 1/2": [41, 42, 42, 51, 53, 56, 56, 57, 59, 67, 69, 70, 70, 83, 105, 105, 136, 138, 138, 138, 186, 186, 196, 198, 198, 202, 225, 229, 329, 329, 357, 360, 360, 360, 372, 373]}, "(0, 0, ζ)": {"ζ = 0": [0, 0, 0, 51, 51, 58, 58, 64, 64, 70, 74, 74, 74, 76, 123, 126, 131, 131, 133, 145, 186, 186, 195, 199, 210, 210, 215, 217, 326, 332, 357, 357, 360, 360, 382, 384], "ζ = 1/4*": [16, 16, 25, 46, 46, 59, 59, 64, 64, 65, 72, 75, 75, 78, 123, 125, 131, 131, 136, 144, 186, 186, 196, 198, 210, 210, 215, 217, 326, 331, 357, 357, 360, 360, 382, 383], "ζ = 1/2": [27, 27, 38, 38, 48, 48, 60, 60, 63, 63, 75, 75, 76, 76, 124, 124, 132, 132, 140, 140, 186, 186, 197, 197, 210, 210, 216, 216, 328, 328, 357, 357, 359, 359, 383, 383]}}, "density_of_states": {"bin_width_cm-1": 20, "percent_of_modes": [0, 6, 12, 21, 0, 4, 12, 0, 0, 11, 7, 4, 0, 0, 0, 0, 6, 8, 8, 1]}, "mean_frequency_cm-1": 168, "mean_frequency_by_element_cm-1": {"Cu": 90, "Ga": 191, "Cl": 181}, "debye_temperature_of_the_mean_frequency_K": 322, "widest_gap_cm-1": 96, "branch_groups": [{"branches": 14, "range_cm-1": [0, 83], "kinetic_energy_percent": {"Cl": 52, "Cu": 32, "Ga": 16}}, {"branches": 6, "range_cm-1": [105, 145], "kinetic_energy_percent": {"Cl": 73, "Ga": 23}}, {"branches": 8, "range_cm-1": [185, 229], "kinetic_energy_percent": {"Cl": 82, "Cu": 15}}, {"branches": 2, "range_cm-1": [325, 332], "kinetic_energy_percent": {"Cl": 100}}, {"branches": 6, "range_cm-1": [351, 384], "kinetic_energy_percent": {"Cl": 64, "Ga": 36}}], "zero_point_energy_meV_per_atom": 31.2, "vibrational_free_energy_meV_per_atom": {"50 K": 30, "100 K": 24, "200 K": 0, "298 K": -34, "600 K": -182, "1000 K": -436}, "vibrational_entropy_J_per_K_mol_atoms": {"50 K": 6.9, "100 K": 15.9, "200 K": 29.0, "298 K": 37.9, "600 K": 54.6, "1000 K": 67.2}, "isochoric_heat_capacity_J_per_K_mol_atoms": {"50 K": 9.8, "100 K": 16.0, "200 K": 21.4, "298 K": 23.1, "600 K": 24.5, "1000 K": 24.8}, "isochoric_specific_heat_at_298_K_J_per_g_K": 0.505, "mean_on_site_force_constant_N_per_m": {"Cu": 44, "Ga": 227, "Cl": 95}, "rms_displacement_along_one_axis_at_298_K_Å": {"Cu": 0.192, "Ga": 0.145, "Cl": 0.174}, "rms_displacement_along_one_axis_at_0_K_Å": {"Cu": 0.065, "Ga": 0.05, "Cl": 0.066}, "rms_displacement_by_axis_at_298_K_Å": {"Cu": {"c": 0.185, "perpendicular to c": 0.195}, "Ga": {"c": 0.136, "perpendicular to c": 0.15}, "Cl": {"c": 0.176, "perpendicular to c": 0.173}}}, "structure": {"cell": {"a": 5.43, "c": 10.141}, "sites": [["Cu", "2e", 0, 0, 0], ["Ga", "2b", 0.5, 0, 0.25], ["Cl", "8n", 0.2358, 0.2665, 0.6261]], "relaxed_in": "r²SCAN", "starting_structure": "a measured one from the Crystallography Open Database"}, "ground_state": {"method": "r²SCAN", "program": "dft", "energy_above_hull_meV_per_atom": 0, "magnetic_order": "none"}, "notes_on_the_results": {"notes": ["For the interpolation, each force constant, apart from the dipoles' part, which is summed by Ewald's method, is shared among its pair's periodic images, with weights that fall as the seventh power of their distance, and the shares are then adjusted to meet Born and Huang's conditions of rotational invariance and zero stress. That leaves the modes at the superlattice's own wavevectors as they were calculated.", "The optical frequencies at Γ are without the shift of the longitudinal modes, which takes none above the highest.", "The zone's boundary is listed only where a wave doubles the cell. The softest mode there has 48% of its kinetic energy on Cl, 33% on Cu and 19% on Ga, and moves the atoms mostly perpendicular to c. Cu moves furthest.", "The dispersion's lines are in the reciprocal axes of the conventional cell, and run from Γ up to the wave that doubles the primitive cell. A point with * is interpolated, which is least sure for the lowest branches, and can make a real mode imaginary, or an imaginary one real. At ζ = 0 the longitudinal modes have their shift for that direction."]}, "run_times": {"this_property": ["r²SCAN single point (12 atoms, 128 k-points): 25 s on 4 vCPUs (AMD EPYC).", "r²SCAN single point, 45 runs: from 12 s (12 atoms, 128 k-points) to 36 s (24 atoms, 64 k-points) on 16 vCPUs (AMD EPYC), summing to 20 min.", "r²SCAN DFPT permittivity and Born charges with their ground state (12 atoms, 75 k-points, further k-points of its own for the field's response): 15 s on 16 vCPUs (AMD EPYC).", "phonopy, phonon spectrum and thermal properties from given force constants (12 atoms): 2 s on 4 vCPUs (AMD EPYC).", "phonopy, phonon spectrum and thermal properties from given force constants (12 atoms): 8 s on 1 vCPU (Intel Xeon).", "phonopy, phonon density of states from given force constants (12 atoms): 1 s on 1 vCPU (Intel Xeon).", "phonopy, phonon dispersion from given force constants (12 atoms): 1 s on 1 vCPU (Intel Xeon).", "Together these used 5.3 vCPU-hours."]}}